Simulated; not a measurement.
{"formula": "Hf2Ta2Ir", "space_group": "I4/mmm", "property": "optical response and colour of a metal", "method": {"name": "r²SCAN", "program": "dft", "known_error": "In our tests on 21 metals, its reflectance near 633 nm missed the measured one by 4 percentage points in the median, but by 19 to 28 in copper, TiN and AuAl₂, and in an earlier test by 38 in VN."}, "notes": ["The spectrum is that of independent particles, without local fields or spin–orbit coupling. The free electrons' damping isn't calculated, but taken as 0.1 eV. The transitions between bands are smeared by 0.1 eV, and their lifetimes, which would smooth peaks and dips, are left out.", "A reflectance is a flat surface's at normal incidence, and the colour is that of its mirror reflection in daylight. They and ε are means over polarisations. The film is free-standing and has that mean ε, and the sunlight is AM1.5G. The sphere is far smaller than the wavelength, and a value for a range is a mean over photon energy.", "The lowest plasmon is taken as the first energy at which ε₁ rises through zero with an ε₂ under 2, or under 5 if that zero is sharp. The strongest peak of energy loss can lie far higher. Over 8 eV ε₁ often grazes zero, so the plasmon can be many eV wide, and another zero could have counted. Its energy hasn't been tested against measurement."], "structure": {"cell": {"a": 3.319, "c": 16.663}, "sites": [["Hf", "4e", 0, 0, 0.4037], ["Ta", "4e", 0, 0, 0.2044], ["Ir", "2a", 0, 0, 0]], "relaxed_in": "r²SCAN", "starting_structure": "a calculated one from the Alexandria database"}, "values": {"unscreened_plasma_energy_of_free_electrons_eV": 4.87, "least_unscreened_plasma_energy_over_polarisations_eV": 3.13, "polarisation_of_plasmon_and_onset": "across c", "lowest_plasmon_eV": 20.48, "interband_onset_eV": null, "reflectance_percent": {"450 nm": 52, "550 nm": 52, "633 nm": 55, "650 nm": 54}, "permittivity_at_633_nm": {"ε1": -0.22, "ε2": 21}, "interband_ε2": {"0.5 eV": 76, "0.75 eV": 69, "1 eV": 51, "1.25 eV": 32, "1.5 eV": 20, "2 eV": 20, "3 eV": 16, "5 eV": 12}, "plasmonic_quality_−ε1/ε2_at_633_nm": 0.01, "colour_CIELAB": {"L*": 77, "a*": 2, "b*": 1, "C*": 2}, "sunlight_absorbed_by_an_opaque_piece_percent": 38, "daylight_through_a_10_nm_film_percent": 24, "width_of_hyperbolic_range_eV": 0.0, "absorption_of_a_small_sphere_in_water_um2_per_um3": {"400 to 700 nm": 14, "700 to 1350 nm": 4.9}, "mean_interband_ε2_from_800_to_2500_nm": 48}, "ground_state": {"method": "r²SCAN", "program": "dft", "energy_above_hull_meV_per_atom": 81, "magnetic_order": "none"}, "notes_on_the_results": {"notes": ["The free electrons' plasma energy is 4.87 eV (5.5 across c and 3.1 along c). The plasmon is given for light polarised across c, where the crystal conducts best. That polarisation's ε₁ first rises through zero at 2.57 eV, but with an ε₂ of 17 that is too damped to count as a plasmon. The lowest zero that is sharp, or has little loss, is the plasmon at 20.48 eV.", "For light polarised across c, the ε₂ of the transitions between bands is already over 1 at 0.3 eV, the lowest energy that is looked at, so no onset is given. A clear window, in which it stays under 1 just above the plasmon, is looked for only where the plasmon lies under 5 eV.", "At 633 nm, by axis, ε is −2.0 + 19i across c and 3.3 + 23i along c.", "The absorption of a small sphere of it in water has no strong, clear peak between 0.5 and 5 eV, but rises to 39 μm² per μm³ by 5 eV. The sphere's plasmon needs ε₁ near −3.5 and a small ε₂.", "From 1.51 eV to 2.56 eV, ε₁ is negative for one polarisation and positive for another, and that is the widest of several such stretches. But to count as hyperbolic it has to be larger in size than ε₂ in both, and no such range is 0.05 eV wide. Within that stretch it comes nearest at 1.72 eV, where ε is −6.9 + 17i across c and 6.4 + 21i along c."]}, "run_times": {"this_property": ["r²SCAN single point with independent-particle optics (5 atoms, 675 k-points, 102 bands, k·p interpolation between the k-points): 69 s on 4 vCPUs (AMD EPYC)."]}}